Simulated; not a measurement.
{"formula": "NaPb2NpBr8", "space_group": "P2/m", "property": "relaxed structure and formation energy", "method": {"name": "r²SCAN+U (U = 1 eV on Np)", "program": "dft", "known_error": "On 18 oxides and halides of Np and Pu in our tests, each left out of the fit of its elements' energies, it missed measured formation enthalpies by 0.04 eV per atom on average, but, partly against estimated enthalpies, it put some halides 0.05 to 0.27 too low."}, "notes": ["A learned potential took the relaxation's first steps, and DFT finished it. No distortion of lower symmetry was looked for, except any that an order of spins or orbitals brings, so the crystal may be unstable against one.", "The values with spin–orbit coupling rest on a further run, with no atom moved and the spins started along c. All the others leave it out. Without spin–orbit coupling, the formation energy of a compound of Pb or Bi is probably too low.", "The hull is built from a list of measured and predicted phases of these elements, in the same method. Most of those were relaxed by a learned potential and then loosely by DFT, which in a few left the potential's cell as it was.", "The energies of the metals with a U, and of O₂, F₂ and Cl₂, each have a shift that is fitted to measured formation enthalpies.", "In our tests on halides, partly against estimated enthalpies, the method favoured trivalent Np too much, by up to 0.25 eV per atom, which bears on the energy above the hull.", "A label such as Br1 counts that element's sites, in the structure's order.", "The formation energy is relative to bcc Na, fcc Pb, Np's fitted energy and solid Br₂.", "Our list of phases has no other structure of this formula, so none was compared.", "The moments on neptunium are the spins alone, without the orbital moment, which opposes the spin and is usually as large or larger. The real moments on neptunium, and their order, may be quite different, or they may vanish.", "Neptunium has no stable isotope, so this crystal is radioactive.", "The formation energy isn't corrected for spin–orbit coupling.", "In our tests on NpO₂ and PuO₂, the gap in r²SCAN+U was 0.9 to 1.4 eV too narrow (against the measured gaps in McCleskey et al., J. Appl. Phys. 113, 013515, 2013).", "With spin–orbit coupling a gap in r²SCAN+U is usually too narrow, so it needn't be nearer the real one than the gap without.", "r²SCAN+U can choose the wrong magnetic order, or give one to a crystal that really has none."], "caution": "Some of these results are doubtful; see the notes after them.", "values": {"formation_energy_eV_per_atom": -1.463, "energy_above_hull_meV_per_atom": 32, "band_gap_eV": 2.69, "gap_is_direct": false, "least_direct_gap_eV": 2.77, "density_g_per_cm3": 5.05, "volume_Å3_per_atom": 36.02, "magnetic_order": "ferromagnetic", "kind_of_order_is_decided_in_this_method": false, "net_moment_μB_per_formula_unit": 4.0, "band_gap_with_spin_orbit_eV": 1.82, "dimensions_of_bonding": 3, "is_polar": false, "nearest_neighbours_Å": {"Np–Br": 2.91, "Pb–Br": 2.94, "Na–Br": 3.01}, "neighbours": {"Na": "6 Br at 3.01 Å [NaBr₆ octahedron, angles 81 to 99°]", "Pb": "6 Br (2 at 2.94, 2 at 3.05 and 2 at 3.14 Å) [PbBr₆ octahedron, angles 85 to 94°]", "Np": "6 Br (4 at 2.91 and 2 at 2.92 Å) [NpBr₆ octahedron, angles 84 to 96°]", "Br1": "2 Pb at 2.94 Å and 1 Na at 3.01 Å", "Br2": "1 Np at 2.92 Å and 2 Pb at 3.14 Å", "Br3": "1 Np at 2.91 Å, 1 Na at 3.01 Å and 1 Pb at 3.05 Å"}, "lowest_mixture_of_other_formulas": [{"formula": "PbBr2", "space_group": "C2/c", "share_of_atoms": 0.5, "formation_energy_eV_per_atom": -1.07, "structure_is_from": "our own calculations"}, {"formula": "NpBr3", "space_group": "P6_3/m", "share_of_atoms": 0.333, "formation_energy_eV_per_atom": -1.975, "structure_is_from": "the Materials Project"}, {"formula": "NaBr", "space_group": "Fm-3m", "share_of_atoms": 0.167, "formation_energy_eV_per_atom": -1.807, "structure_is_from": "the Materials Project"}], "energy_above_that_mixture_meV_per_atom": 32}, "structure": {"cell": {"a": 6.838, "b": 8.895, "c": 7.107, "beta": 90.44}, "sites": [["Na", "1a", 0, 0, 0], ["Pb", "2l", 0.5, 0.2402, 0.5], ["Np", "1b", 0, 0.5, 0], ["Br", "2m", 0.2554, 0, 0.6571], ["Br", "2n", 0.2415, 0.5, 0.6635], ["Br", "4o", 0.2413, 0.2569, 0.1483]], "relaxed_in": "r²SCAN+U (U = 1 eV on Np)", "before_relaxation": {"source": "a calculated one from the Alexandria database", "space_group": "P2/m", "cell": {"a": 6.91, "b": 8.963, "c": 7.163, "beta": 90.53}, "sites": [["Na", "1a", 0, 0, 0], ["Pb", "2l", 0.5, 0.2421, 0.5], ["Np", "1b", 0, 0.5, 0], ["Br", "2m", 0.2614, 0, 0.6588], ["Br", "2n", 0.2435, 0.5, 0.6711], ["Br", "4o", 0.2358, 0.2608, 0.1513]]}}, "notes_on_the_results": {"notes": ["The lowest orders that were compared lie within 1 meV per magnetic atom of each other, so in this method the crystal would order only below about 10 K, if at all, unless other pairs of spins couple more strongly.", "Through its 6 Br, Na shares edges with 2 Np, and corners with 8 Pb. Through its 6 Br, Pb shares edges with 2 Pb, and corners with 4 Na and 4 Np. Through its 6 Br, Np shares edges with 2 Na, and corners with 8 Pb.", "The PbBr₂ in the mixture lies 8 meV per atom below a measured form, which is in space group Pnma (COD 9009196).", "The magnetic order is undecided, since the lowest states are too close to rank with confidence.", "Occupations of the f shells' natural orbitals, out of 1 for each spin, with U = 1 eV on Np: Np, majority 1.00 × 4, 0.04, 0.03, 0.01 and minority 0.04, 0.03 × 2, 0.01 × 3, 0.00. These 5f orbitals are found without spin–orbit coupling, which would mix them, so the real states are combinations of them.", "The electrons with a U may settle in several states, and this is the lowest that a search found in this cell.", "The band gap is indirect, from the zone-boundary point k = (0.5, 0.5, 0) to a point near k = (0.22, 0, −0.12). Both edges of the gap belong to the majority spin. The least direct gap within one spin lies at the zone-boundary point k = (0.5, 0.5, 0). Here k is in the reciprocal axes of the conventional cell."]}, "run_times": {"relaxation_and_ground_state": ["The learned potential PET-OMat, first guess at the structure, which DFT may not use (12 atoms): 7 s on 4 vCPUs (AMD EPYC).", "r²SCAN+U single point, 7 runs (12 atoms, spin-polarised): from 29 s (16 k-points, light settings) to 1.7 min (24 k-points) on 4 vCPUs (Intel Xeon), summing to 6.3 min.", "r²SCAN+U single point, 7 runs (24 atoms, 12 k-points, spin-polarised, light settings): 10 to 26 s each on 16 vCPUs, summing to 2.1 min.", "r²SCAN+U search for the lowest filling of the orbitals, 2 runs (12 atoms, 8 k-points, spin-polarised, light settings): 52 s to 1.8 min each on 4 vCPUs (Intel Xeon).", "r²SCAN+U relaxation, 3 runs (spin-polarised): from 1.9 min (12 atoms, 96 k-points, 2 steps) to 3.2 min (12 atoms, 24 k-points, 11 steps) on 16 vCPUs, summing to 7.7 min.", "r²SCAN+U single point with band energies, 4 runs (12 atoms, spin-polarised): from 25 s (16 k-points, bands at 19 k-points) to 73 s (96 k-points, bands at 72 k-points) on 16 vCPUs, summing to 3.0 min.", "r²SCAN+U+SOC single point with band energies, 2 runs (12 atoms, 16 k-points): 3.2 min (bands at 19 k-points) and 11 min (with a search for the band edges over many further k-points) on 16 vCPUs (Intel Xeon).", "Together these used 7.7 vCPU-hours."]}}